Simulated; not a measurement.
{"formula": "ZnSO4·4H2O", "space_group": "P2_1/c", "property": "orbital make-up of the electronic states", "method": {"name": "r²SCAN+rVV10, with Löwdin's projections of the states", "program": "our DFT code", "known_error": "In our tests on 61 crystals, our DFT code and VASP agreed within 0.05 eV on a centre and 1 point on a share nine times in ten, but another choice of orbitals often changes a share by 10 to 60% of itself, and typically moves a centre by 0.1 eV, or by 0.3 for an early metal's d and 0.7 for a metal's p."}, "notes": ["Our DFT code projects the states on free atoms' orbitals, made orthogonal by Löwdin's method, and our own script averages over energy, so counts and shares are approximate.", "A shell's centre is the mean energy of the middle 80% of its filled states, over all its element's atoms, and its marks are the means around their 10% and 90% points. Its count includes its share of the bonds, so a formally empty shell has one too.", "What a shell has below the lowest energy that is counted, as in the 2s bands of N, O and F, is left out, so its count can be short.", "In our tests against measurement (in arXiv:1505.05245 and arXiv:2007.11150), r²SCAN put the d states of Zn and Cd 1.6 to 3.2 eV too high.", "Energies are from the valence-band top, and states are counted down to −12 eV, or −17 for Zn 3d. A shell may have gaps between its marks, so its centre is a mean and needn't be a level. Weight in a distant band can pull a mark far out, and the centre too.", "The shares of the highest filled and the lowest empty state are means over any states that are degenerate with them. Those within 0.3 eV can differ, since a flatter band nearby can outweigh that state.", "The remaining notes are on the crystal's structure and ground state.", "In a crystal of molecules, the gap in r²SCAN+rVV10 was typically 35 to 45% narrower than by G₀W₀ in our tests."], "caution": "Some of these results are doubtful; see the notes after them.", "structure": {"cell": {"a": 5.807, "b": 13.381, "c": 9.78, "beta": 126.98}, "sites": [["Zn", "4e", 0.1508, 0.1032, 0.2215], ["H", "4e", 0.033, 0.7371, 0.7136], ["H", "4e", 0.1042, 0.087, 0.4757], ["H", "4e", 0.1328, 0.5176, 0.1742], ["H", "4e", 0.1391, 0.1928, 0.7222], ["H", "4e", 0.3382, 0.683, 0.0421], ["H", "4e", 0.359, 0.0838, 0.0448], ["H", "4e", 0.3622, 0.5957, 0.9427], ["H", "4e", 0.4869, 0.1804, 0.1589], ["S", "4e", 0.3718, 0.6094, 0.6759], ["O", "4e", 0.0191, 0.5783, 0.1484], ["O", "4e", 0.0285, 0.2493, 0.2149], ["O", "4e", 0.2369, 0.5519, 0.7413], ["O", "4e", 0.264, 0.5713, 0.5045], ["O", "4e", 0.3122, 0.1409, 0.0852], ["O", "4e", 0.3068, 0.716, 0.6712], ["O", "4e", 0.3095, 0.0942, 0.7066], ["O", "4e", 0.4323, 0.6196, 0.0565]], "relaxed_in": "r²SCAN+rVV10", "starting_structure": "a measured one from the Crystallography Open Database"}, "values": {"filled_shells": {"Zn 3d": {"electrons_per_atom": 10.0, "centre_eV": -3.31, "lower_mark_eV": -4.9, "upper_mark_eV": -1.2}, "H 1s": {"electrons_per_atom": 0.4, "centre_eV": -6.88, "lower_mark_eV": -8.0, "upper_mark_eV": -3.9}, "S 3p": {"electrons_per_atom": 1.2, "centre_eV": -5.92, "lower_mark_eV": -7.3, "upper_mark_eV": -3.4}, "O 2p": {"electrons_per_atom": 5.0, "centre_eV": -3.24, "lower_mark_eV": -7.2, "upper_mark_eV": -0.4}}, "shares_within_0.3_eV_of_the_valence_band_top_percent": {"O 2p": 87, "Zn 3d": 11, "the rest": 1}, "shares_within_0.3_eV_of_the_conduction_band_bottom_percent": {"H 1s": 38, "O 2p": 3, "the rest": 58}, "shares_of_the_highest_filled_state_percent": {"O 2p": 87, "Zn 3d": 12, "the rest": 1}, "shares_of_the_lowest_empty_state_percent": {"H 1s": 39, "O 2p": 2, "the rest": 59}}, "ground_state": {"method": "r²SCAN+rVV10", "program": "our DFT code", "energy_above_hull_meV_per_atom": 0, "magnetic_order": "none"}, "notes_on_the_results": {"notes": ["The rest of the states lies in shells that aren't named, such as most elements' outer s, or in no orbital, as between the atoms. At the conduction-band bottom it is so large that the named shells are a poor description. Most metals' empty p shells aren't projected on, so their neighbours' counts and shares take in part of that weight."]}, "run_times": {"this_property": ["Our DFT code, r²SCAN+rVV10 single point with density of states (72 atoms, 60 k-points, 350-point k-mesh for the density of states): 3.4 min on 16 vCPUs (Intel Xeon)."]}}